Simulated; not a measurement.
{"formula": "CaSn2I6", "space_group": "R-3m", "property": "Mössbauer parameters", "of": {"nucleus": "119Sn"}, "method": {"name": "r²SCAN+rVV10", "program": "dft", "known_error": "In our tests its isomer shifts missed 27 measured ones by 0.12 mm/s on average, and its splittings were typically a quarter off, and too large for tin(II)."}, "notes": ["The parameters are for atoms at rest. Velocities are for the γ ray of 23.87 keV. The splitting has the sign of eQVzz, for the excited level's tabulated quadrupole moment Q of −132 mb (Stone, IAEA, INDC(NDS)-0833, 2021).", "The isomer shift is against CaSnO₃ or SnO₂, from the density at the nucleus by a straight line that is fitted to the measured shifts of 27 sites. How well it ranks similar crystals hasn't been tested.", "Spin–orbit coupling is left out, which can move the gradients at and beside Sn and I. In our tests it moved some heavy elements' by next to nothing, and Bi's in Bi₂Se₃ by over half.", "The remaining notes are on the crystal's structure and ground state.", "The gap of a halide in r²SCAN+rVV10 is typically 25 to 35% too narrow, by our tests.", "With spin–orbit coupling a gap in r²SCAN+rVV10 is usually too narrow, so it needn't be nearer the real one than the gap without."], "structure": {"cell": {"a": 4.473, "c": 63.27}, "sites": [["Ca", "3a", 0, 0, 0], ["Sn", "6c", 0, 0, 0.4444], ["I", "6c", 0, 0, 0.0817], ["I", "6c", 0, 0, 0.1928], ["I", "6c", 0, 0, 0.3054]], "relaxed_in": "r²SCAN+rVV10", "starting_structure": "a calculated one, made by putting other elements into a structure from the Materials Project or the Crystallography Open Database and relaxing it with the learned potential PET-OMat"}, "values": {"sites": {"Sn": {"isomer_shift_mm_per_s": 4.06, "quadrupole_splitting_mm_per_s": -0.06, "Vzz_1e21_V_per_m2": 0.7, "asymmetry": 0, "Vzz_axis": "along c"}}}, "ground_state": {"method": "r²SCAN+rVV10", "program": "dft", "energy_above_hull_meV_per_atom": 1, "magnetic_order": "none"}, "notes_on_the_results": {"notes": ["By Löwdin's projections, Sn's valence shell holds 1.98 s and 1.68 p electrons, of which the p orbital along the axis of Vzz holds 0.55 electrons, and the two across it 0.56 each on average. These counts move charge from anions to cations, so they compare only between sites with like neighbours, and to about 0.03 electron. In our tests an imbalance of under 0.2 electron followed the gradient poorly. In a few test crystals an s electron was worth about +3.6 mm/s of shift, and a p electron −0.4."]}, "run_times": {"this_property": ["r²SCAN+rVV10 single point with electric field gradients (9 atoms, 169 k-points): 41 s on 4 vCPUs (Intel Xeon).", "r²SCAN+rVV10 single point (9 atoms, 169 k-points): 37 s on 4 vCPUs (Intel Xeon).", "Together these used 5.2 vCPU-minutes."]}}